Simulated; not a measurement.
{"material": "amorphous Al₅₁La₃₃Ta₁₆ oxide", "family": "amorphous high-κ oxides", "design": {"base": "Al", "second": "Ta", "second_percent": 16, "third": "La", "third_percent": 33, "fourth": null, "fourth_percent": 0, "nitrogen": 0}, "nominal_atomic_percent": {"Al": 19.17, "La": 12.41, "O": 62.41, "Ta": 6.02}, "method": "The learned potential PET-MAD-S 1.6 cooled 6 melts of about 100 atoms (starting temperature 3500 to 3800 K) at 76 to 83 K/ps, with its pressure corrected to DFT's, to 45% of their starting temperature, and then to 300 K in a few ps. r²SCAN+rVV10 then relaxed each glass's atoms and volume at 0 K. Springs kept the hot anions from pairing. So fast a quench leaves more disorder than a real glass has, and the composition may really crystallise or unmix. VASP then calculated the cells in r²SCAN+rVV10 at one k-point, without spin. A cell counts as relaxed if no force is over 0.15 eV/Å. A learned potential proposes how the ions follow a strain or a field, and directions in which it slides are pinned. That can leave one cell's modulus a fifth too high. The moduli are Voigt's averages, an upper bound. Neighbours are counted within 1.32 times the cation's usual distance to its three nearest anions, and their means are over the cations. The mean bond length averages each kind of bond's median. The formation energy is from the elements' crystals and molecules, whose runs had their own cutoff and k-meshes, with no correction. The electrons' responses are plain r²SCAN's. The spectrum is of independent electrons on a finer mesh, with the empty bands raised by HSE06's shift. Tauc's line is fitted where α is 30,000 to 200,000 per cm, and no gap is given where it ends well below the cells' lowest transitions. The index is at 633 nm, from ε∞ in a finite field, with that spectrum's dispersion.", "check_against_measurements": {"summary": "Against measurements on dense films and bulk glasses of oxides and oxynitrides, this method's mean error, and its root-mean-square error in a change, were: density 1% low and 5% (45 cases); Young's modulus 18% low and 21% (29 cases); index 1% high and 3% (34 cases); dielectric constant κ 3% low and 37% (76 cases); Tauc gap 13% low and 23% (31 cases, and 1 with no value). Over amorphous materials of all sorts, they were 1% high and 2% for 50 bond lengths, and 1% high and 13% for 53 coordination numbers. No formation energy or thermal conductivity was compared.", "properties": {"density": {"bar": "met", "least_change_taken_as_resolved": "12%"}, "Young's modulus": {"bar": "missed, with an error in a change of 21% (23% among films), against a bar of 11% and 64% for predicting no change", "least_change_taken_as_resolved": "26%"}, "refractive index": {"bar": "missed, with an error in a change of 4.1% among films, against a bar of 3.5% and 19% for predicting no change", "least_change_taken_as_resolved": "7%"}, "dielectric constant κ": {"bar": "missed, with an error in a change of 37% (45% among films), against a bar of 15% and 90% for predicting no change", "least_change_taken_as_resolved": "57%"}, "Tauc gap": {"bar": "missed, with an error in a change of 23%, against a bar of 9% and 39% for predicting no change", "least_change_taken_as_resolved": "26%"}, "mean bond length": {"bar": "missed, with an error in a change of 2.7% among films, against a bar of 2% and 22% for predicting no change", "least_change_taken_as_resolved": "4%"}, "mean coordination number": {"bar": "missed, with an error in a change of 13% (15% among films), against a bar of 10% and 69% for predicting no change", "least_change_taken_as_resolved": "17%"}}}, "known_limit": "In the comparison with measurements, five of nine films with much La or Zr had a calculated κ of 1.6 to 1.8 times the measured one, though two of LaLuO₃ had a third too little. So a rise in κ that comes from adding either may not be real.", "density_g_per_cm3": {"mean": 5.361, "standard_error": 0.029, "cells": 6}, "youngs_modulus_gpa": {"mean": 99.347, "standard_error": 2.859, "cells": 6}, "refractive_index": {"mean": 1.892, "standard_error": 0.006, "cells": 4}, "static_dielectric_constant": {"mean": 15.116, "standard_error": 0.399, "cells": 4}, "tauc_gap_ev": {"mean": 5.407, "standard_error": 0.071, "cells": 4}, "mean_coordination": {"mean": 5.535, "standard_error": 0.039, "cells": 6}, "mean_bond_length_angstrom": {"mean": 2.139, "standard_error": 0.003, "cells": 6}, "formation_energy_ev_per_atom": {"mean": -3.403, "standard_error": 0.003, "cells": 6}, "reuss_lower_bound_on_youngs_modulus_gpa": 89.204, "neighbours": {"Al": {"O": {"number": 4.304, "median_distance_angstrom": 1.781}}, "La": {"O": {"number": 7.347, "median_distance_angstrom": 2.526}}, "O": {"Al": {"number": 1.32, "median_distance_angstrom": 1.781}, "La": {"number": 1.469, "median_distance_angstrom": 2.526}, "Ta": {"number": 0.547, "median_distance_angstrom": 1.963}}, "Ta": {"O": {"number": 5.694, "median_distance_angstrom": 1.963}}}, "spectrum": {"note": "Near and below the gap it includes the defect states that so fast a quench leaves.", "photon_energy_ev": [4.4, 4.9, 5.4, 5.9, 6.4, 6.9, 7.4, 7.9, 8.4], "epsilon_2": [0.0, 0.001, 0.026, 0.31, 1.049, 2.378, 3.093, 3.272, 3.326]}, "notes_on_the_results": {"remarks": ["HSE06's highest filled and lowest empty levels at Γ, which may be a defect's, lie 5.60, 4.53, 5.21, 5.48 eV apart in the cells. It puts the six levels on each side of the gap 1.16 eV further apart, on average, than r²SCAN does.", "Tauc's line is fitted to the cells' mean r²SCAN spectrum of independent electrons, raised by that much, where α is 30,000 to 200,000 cm⁻¹. α first reaches 10,000 cm⁻¹ at 5.60 eV and 100,000 cm⁻¹ at 6.25 eV.", "The cells' own indices are 1.899, 1.887, 1.877, 1.905, and those cells' mean density is 5.348 g/cm³."]}, "run_times": ["melt and quench on the learned potential PET-MAD-S 1.6 (with VASP's single points, to correct its pressure), 6 runs (96 to 101 atoms): 6,008 to 7,592 s each on 4 vCPUs (AMD EPYC).", "r²SCAN+rVV10 relaxation in VASP, 6 runs (96 to 101 atoms): 301 to 1,436 s each on 16 vCPUs (AMD EPYC, Intel Xeon).", "r²SCAN response to a field in VASP, 4 runs (101 atoms): 1,700 to 2,958 s each on 16 vCPUs (AMD EPYC, Intel Xeon).", "r²SCAN+rVV10 force constants in VASP, 4 runs (101 atoms): 595 to 2,425 s each on 16 vCPUs (AMD EPYC, Intel Xeon).", "r²SCAN+rVV10 elastic constants in VASP, 6 runs (96 to 101 atoms): 1,188 to 3,339 s each on 16 vCPUs (AMD EPYC, Intel Xeon).", "HSE06 levels in VASP, 4 runs (101 atoms): 260 to 419 s each on 16 vCPUs (AMD EPYC, Intel Xeon).", "r²SCAN optical spectrum in VASP, 4 runs (101 atoms): 662 to 1,164 s each on 16 vCPUs (AMD EPYC, Intel Xeon)."]}